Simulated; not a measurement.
{"formula": "BiSbS3", "space_group": "Pnma", "property": "quasiparticle band gap", "method": {"name": "G₀W₀ from r²SCAN, without phonons or spin–orbit coupling, but for the values that name the coupling", "program": "dft", "known_error": "In our tests on nine simple compounds of Tl, Pb or Bi, G₀W₀ from r²SCAN was 0.3 eV too wide on average with spin–orbit coupling."}, "notes": ["For the gap with spin–orbit coupling, each band edge is moved as the coupling moves it in r²SCAN.", "The DFT code gives the quasiparticle levels, and our own scripts extrapolate them in plane waves and k-points and interpolate them onto a denser mesh of k-points.", "Coordinates of k are in the reciprocal axes of the conventional cell."], "caution": "Some of these results are doubtful; see the notes after them.", "values": {"band_gap_eV": 1.93, "gap_type": "indirect, but nearly direct", "valence_top_at": "near k = (0.05, 0.05, 0.33)", "conduction_bottom_at": "near k = (0.39, 0, 0)", "least_direct_gap_eV": 1.97, "least_direct_gap_at": "near k = (0.36, 0, 0)", "numerical_error_eV": 0.06, "quasiparticle_weight_at_valence_top": 0.75, "quasiparticle_weight_at_conduction_bottom": 0.79, "gap_between_the_same_states_in_r²SCAN_eV": 1.52, "gap_between_the_same_states_with_bare_exchange_eV": 6.5, "band_gap_with_spin_orbit_eV": 1.48, "least_direct_gap_with_spin_orbit_eV": 1.51}, "structure": {"cell": {"a": 10.571, "b": 3.935, "c": 12.783}, "sites": [["Bi", "4c", 0.1668, 0.25, 0.0334], ["Sb", "4c", 0.0325, 0.25, 0.6404], ["S", "4c", 0.1383, 0.25, 0.4653], ["S", "4c", 0.3216, 0.25, 0.2059], ["S", "4c", 0.4641, 0.25, 0.6245]], "relaxed_in": "r²SCAN+rVV10", "starting_structure": "a calculated one from the Alexandria database"}, "ground_state": {"method": "r²SCAN+rVV10", "program": "dft", "energy_above_hull_meV_per_atom": 25, "band_gap_eV": 1.49, "band_gap_with_spin_orbit_eV": 1.06, "magnetic_order": "none"}, "notes_on_the_results": {"notes": ["G₀W₀ starts from r²SCAN without rVV10, whose gap on this structure is 1.52 eV.", "At their nearest, the two edges' k-points lie 0.27 Å⁻¹ apart.", "Other k-points, in another valley or along a flat band, lie so near an edge in energy that whether the gap is direct is too close to tell. Taken at face value, the valence band is 0.03 eV lower at a point near k = (0.33, 0, 0) than at a point near k = (0.05, 0.05, 0.33).", "On 24 k-points, with the screening and the empty bands cut off at 100 eV, G₀W₀'s gap is an unconverged 1.80 eV. Extrapolating the mesh, from 12 and 24 points, changes that by 0.00 eV. Extrapolating the basis, by runs with harder PAW files and cutoffs of up to 260 eV on a coarser mesh, and by a remainder that is fitted to higher cutoffs in small cells, changes it by +0.13 eV. An edge lies between the mesh's points, where the correction is interpolated. The numerical error is about ±0.06 eV, mostly from the basis.", "The remaining notes are on the crystal's structure and ground state.", "Another structure of this formula, one from the Materials Project in space group Pnma too but with its atoms arranged differently, lies 23 meV per atom below the crystal."]}, "run_times": {"this_property": ["G₀W₀@r²SCAN quasiparticle energies with their ground state, 2 runs (20 atoms): 58 s (2 k-points, 2,683 bands, 165 eV screening cutoff) and 67 s (12 k-points, 1,303 bands, 100 eV screening cutoff) on 16 vCPUs (AMD EPYC).", "G₀W₀@r²SCAN quasiparticle energies with their ground state, 2 runs (20 atoms): 50 s (24 k-points, 1,303 bands, 100 eV screening cutoff) and 2.5 min (2 k-points, 5,186 bands, 260 eV screening cutoff) on 60 vCPUs.", "G₀W₀@r²SCAN quasiparticle energies with their ground state, 2 runs (20 atoms, 2 k-points): 37 s (1,303 bands, 100 eV screening cutoff) and 67 s (1,423 bands, 105 eV screening cutoff) on 4 vCPUs (AMD EPYC).", "r²SCAN+rVV10 single point with band energies, 2 runs (20 atoms, 20 k-points): 11 s (bands at 2 k-points) and 15 s (bands at 9 k-points) on 4 vCPUs (AMD EPYC).", "r²SCAN single point, 2 runs (20 atoms): 12 s (20 k-points) and 29 s (84 k-points) on 4 vCPUs (AMD EPYC).", "r²SCAN single point with band energies, 3 runs (20 atoms, 20 k-points): from 6 s (bands at 22 k-points) to 11 s (bands at 43 k-points) on 16 vCPUs (AMD EPYC), summing to 25 s.", "r²SCAN+SOC single point with band energies (20 atoms, 20 k-points, with a search for the band edges over many further k-points): 32 s on 16 vCPUs (AMD EPYC).", "r²SCAN single point with band energies (20 atoms, 20 k-points, bands at 2 k-points): 11 s on 4 vCPUs (AMD EPYC).", "Together these used 4.3 vCPU-hours."]}}